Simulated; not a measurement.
{"series": "Wet etching by H₂O₂, as an oxidant, with 3 further water molecules: Si–H, with H or SiH₃ on the centre", "what_changes": "the number of SiH₃ groups on the centre", "about": "These values are gathered from the members' own records, and the series may have further members that aren't given here. A pair of members is compared in the methods that have both. The methods disagree on it if two put it in opposite orders, each by more than any stated margin, and it's otherwise too close to tell if one is within that margin. Signs are counted likewise. A percentage is null where the mean size is within the margin. Agreement between methods doesn't show that they're right.", "quantities": [{"quantity": "the free-energy barrier at 25 °C, in kJ/mol, as the largest rise from the separate reactants, their complex or an intermediate", "methods_and_checks": ["Each cluster is a free molecule, whose name gives the bond that breaks after a dash, or as atoms 1 and 2 of its SMILES, and one step's rate isn't a film's etch rate. The functionals' values are def2-TZVPD single points by PySCF 2.15.1, in SMD water unless another continuum is named, on B3LYP-D4's structures, which a learned potential proposed, and with B3LYP-D4's vibrations. Any CCSD(T) is Psi4 1.11's DLPNO, with MP2's correction to the basis limit and ωB97M-V's solvation. The separate reactants are the cluster alone, and the etchant with its waters, each at 1 mol/L but for water, which is pure. Every method's barrier is along the path whose top is the lowest found by ωB97M-V, though it may start from a minimum beside that path, and every method's highest free energy is on that same path, which needn't be the lowest by the other methods. These calculations missed their check against measurements. ωB97M-V's barriers are 13 kJ/mol (17%) off on average for molecules in water, and order 49 of 53 clearly different pairs rightly, but its differences are about as far off as the measured ones are large. Against films' etch rates it's 27 kJ/mol (30%) off for Si, Ge and their compounds, and 44 (54%) too low for metals' oxides. It orders only 24 of 35 clear pairs of films rightly, and wrongly makes nitride faster than silica in dilute HF, and Ge slower than Si in H₂O₂.", "In our oxidations by peroxides, ωB97M-V is on average 14 kJ/mol (about 12% of the barrier) above CCSD(T) at 100 highest saddles whose O–O is over 1.7 Å, by up to 49, but on average level with it at 292 shorter ones. So a barrier with a long O–O is probably too high, and its choice between two mechanisms with unlike O–O lengths is unreliable.", "The products' complex is the lowest oxidised form that was found, which may lie further steps beyond the last saddle."], "members": [{"member": "SiH₃–H", "note": "Oxidation in one step.", "ωB97M-V": 141.4, "PBE0-D3(BJ)": 127.7, "r²SCAN-D4": 99.3, "LC-ωPBE-D3(BJ)": 159.8, "CCSD(T)": 144.5, "ωB97M-V in C-PCM": 143.1}, {"member": "SiH₂(SiH₃)–H", "note": "Oxidation in one step.", "ωB97M-V": 145.2, "PBE0-D3(BJ)": 132.1, "r²SCAN-D4": 103.8, "LC-ωPBE-D3(BJ)": 164.0, "CCSD(T)": 148.1, "ωB97M-V in C-PCM": 148.0}, {"member": "SiH(SiH₃)₂–H", "note": "Oxidation in several steps. Its record lists a doubt.", "ωB97M-V": 145.8, "PBE0-D3(BJ)": 132.1, "r²SCAN-D4": 103.1, "LC-ωPBE-D3(BJ)": 165.8, "CCSD(T)": 148.7, "ωB97M-V in C-PCM": 148.9}, {"member": "Si(SiH₃)₃–H", "note": "Oxidation in one step. Its record lists a doubt.", "ωB97M-V": 147.4, "PBE0-D3(BJ)": 134.0, "r²SCAN-D4": 105.0, "LC-ωPBE-D3(BJ)": 167.4, "CCSD(T)": 151.6, "ωB97M-V in C-PCM": 151.1}], "agreement": {"margin": 4.0, "all methods": {"on_each_member's_sign": {"agree": 4, "disagree": 0}, "on_each_pair's_order": {"agree": 1, "disagree": 0, "too_close_to_tell": 5}}, "PBE0-D3(BJ) against ωB97M-V": {"on_each_member's_sign": {"agree": 4, "disagree": 0}, "on_each_pair's_order": {"agree": 2, "disagree": 0, "too_close_to_tell": 4}, "mean_difference": -13.5, "mean_absolute_difference_as_percent_of_the_mean_size": 9.3, "mean_absolute_difference_in_changes_between_members_as_percent_of_their_mean_size": null}, "r²SCAN-D4 against ωB97M-V": {"on_each_member's_sign": {"agree": 4, "disagree": 0}, "on_each_pair's_order": {"agree": 1, "disagree": 0, "too_close_to_tell": 5}, "mean_difference": -42.2, "mean_absolute_difference_as_percent_of_the_mean_size": 29.1, "mean_absolute_difference_in_changes_between_members_as_percent_of_their_mean_size": null}, "LC-ωPBE-D3(BJ) against ωB97M-V": {"on_each_member's_sign": {"agree": 4, "disagree": 0}, "on_each_pair's_order": {"agree": 2, "disagree": 0, "too_close_to_tell": 4}, "mean_difference": 19.3, "mean_absolute_difference_as_percent_of_the_mean_size": 13.3, "mean_absolute_difference_in_changes_between_members_as_percent_of_their_mean_size": null}, "CCSD(T) against ωB97M-V": {"on_each_member's_sign": {"agree": 4, "disagree": 0}, "on_each_pair's_order": {"agree": 2, "disagree": 0, "too_close_to_tell": 4}, "mean_difference": 3.27, "mean_absolute_difference_as_percent_of_the_mean_size": 2.3, "mean_absolute_difference_in_changes_between_members_as_percent_of_their_mean_size": null}, "ωB97M-V in C-PCM against ωB97M-V": {"on_each_member's_sign": {"agree": 4, "disagree": 0}, "on_each_pair's_order": {"agree": 2, "disagree": 0, "too_close_to_tell": 4}, "mean_difference": 2.82, "mean_absolute_difference_as_percent_of_the_mean_size": 1.9, "mean_absolute_difference_in_changes_between_members_as_percent_of_their_mean_size": null}}}, {"quantity": "the path's highest free energy above the separate reactants at 25 °C, in kJ/mol", "methods_and_checks": ["Each cluster is a free molecule, whose name gives the bond that breaks after a dash, or as atoms 1 and 2 of its SMILES, and one step's rate isn't a film's etch rate. The functionals' values are def2-TZVPD single points by PySCF 2.15.1, in SMD water unless another continuum is named, on B3LYP-D4's structures, which a learned potential proposed, and with B3LYP-D4's vibrations. Any CCSD(T) is Psi4 1.11's DLPNO, with MP2's correction to the basis limit and ωB97M-V's solvation. The separate reactants are the cluster alone, and the etchant with its waters, each at 1 mol/L but for water, which is pure. Every method's barrier is along the path whose top is the lowest found by ωB97M-V, though it may start from a minimum beside that path, and every method's highest free energy is on that same path, which needn't be the lowest by the other methods. These calculations missed their check against measurements. ωB97M-V's barriers are 13 kJ/mol (17%) off on average for molecules in water, and order 49 of 53 clearly different pairs rightly, but its differences are about as far off as the measured ones are large. Against films' etch rates it's 27 kJ/mol (30%) off for Si, Ge and their compounds, and 44 (54%) too low for metals' oxides. It orders only 24 of 35 clear pairs of films rightly, and wrongly makes nitride faster than silica in dilute HF, and Ge slower than Si in H₂O₂.", "In our oxidations by peroxides, ωB97M-V is on average 14 kJ/mol (about 12% of the barrier) above CCSD(T) at 100 highest saddles whose O–O is over 1.7 Å, by up to 49, but on average level with it at 292 shorter ones. So a barrier with a long O–O is probably too high, and its choice between two mechanisms with unlike O–O lengths is unreliable.", "The products' complex is the lowest oxidised form that was found, which may lie further steps beyond the last saddle."], "members": [{"member": "SiH₃–H", "ωB97M-V": 141.4, "PBE0-D3(BJ)": 127.7, "r²SCAN-D4": 99.3, "LC-ωPBE-D3(BJ)": 159.8, "CCSD(T)": 144.5, "ωB97M-V in C-PCM": 143.1}, {"member": "SiH₂(SiH₃)–H", "ωB97M-V": 145.2, "PBE0-D3(BJ)": 132.1, "r²SCAN-D4": 103.8, "LC-ωPBE-D3(BJ)": 164.0, "CCSD(T)": 148.1, "ωB97M-V in C-PCM": 148.0}, {"member": "SiH(SiH₃)₂–H", "ωB97M-V": 145.8, "PBE0-D3(BJ)": 132.1, "r²SCAN-D4": 103.1, "LC-ωPBE-D3(BJ)": 165.8, "CCSD(T)": 148.7, "ωB97M-V in C-PCM": 148.9}, {"member": "Si(SiH₃)₃–H", "ωB97M-V": 147.4, "PBE0-D3(BJ)": 134.0, "r²SCAN-D4": 105.0, "LC-ωPBE-D3(BJ)": 167.4, "CCSD(T)": 151.6, "ωB97M-V in C-PCM": 151.1}], "agreement": {"margin": 4.0, "all methods": {"on_each_member's_sign": {"agree": 4, "disagree": 0}, "on_each_pair's_order": {"agree": 1, "disagree": 0, "too_close_to_tell": 5}}, "PBE0-D3(BJ) against ωB97M-V": {"on_each_member's_sign": {"agree": 4, "disagree": 0}, "on_each_pair's_order": {"agree": 2, "disagree": 0, "too_close_to_tell": 4}, "mean_difference": -13.5, "mean_absolute_difference_as_percent_of_the_mean_size": 9.3, "mean_absolute_difference_in_changes_between_members_as_percent_of_their_mean_size": null}, "r²SCAN-D4 against ωB97M-V": {"on_each_member's_sign": {"agree": 4, "disagree": 0}, "on_each_pair's_order": {"agree": 1, "disagree": 0, "too_close_to_tell": 5}, "mean_difference": -42.2, "mean_absolute_difference_as_percent_of_the_mean_size": 29.1, "mean_absolute_difference_in_changes_between_members_as_percent_of_their_mean_size": null}, "LC-ωPBE-D3(BJ) against ωB97M-V": {"on_each_member's_sign": {"agree": 4, "disagree": 0}, "on_each_pair's_order": {"agree": 2, "disagree": 0, "too_close_to_tell": 4}, "mean_difference": 19.3, "mean_absolute_difference_as_percent_of_the_mean_size": 13.3, "mean_absolute_difference_in_changes_between_members_as_percent_of_their_mean_size": null}, "CCSD(T) against ωB97M-V": {"on_each_member's_sign": {"agree": 4, "disagree": 0}, "on_each_pair's_order": {"agree": 2, "disagree": 0, "too_close_to_tell": 4}, "mean_difference": 3.27, "mean_absolute_difference_as_percent_of_the_mean_size": 2.3, "mean_absolute_difference_in_changes_between_members_as_percent_of_their_mean_size": null}, "ωB97M-V in C-PCM against ωB97M-V": {"on_each_member's_sign": {"agree": 4, "disagree": 0}, "on_each_pair's_order": {"agree": 2, "disagree": 0, "too_close_to_tell": 4}, "mean_difference": 2.82, "mean_absolute_difference_as_percent_of_the_mean_size": 1.9, "mean_absolute_difference_in_changes_between_members_as_percent_of_their_mean_size": null}}}, {"quantity": "the free energy of the whole reaction with the neutral reagent, between separate molecules with no explicit water at 25 °C, in kJ/mol", "methods_and_checks": ["Each cluster is a free molecule, whose name gives the bond that breaks after a dash, or as atoms 1 and 2 of its SMILES, and one step's rate isn't a film's etch rate. The functionals' values are def2-TZVPD single points by PySCF 2.15.1, in SMD water unless another continuum is named, on B3LYP-D4's structures, which a learned potential proposed, and with B3LYP-D4's vibrations. Any CCSD(T) is Psi4 1.11's DLPNO, with MP2's correction to the basis limit and ωB97M-V's solvation. The separate reactants are the cluster alone, and the etchant with its waters, each at 1 mol/L but for water, which is pure.", "Against eight measured equilibria, ωB97M-V's net reactions are 28 kJ/mol (109%) too favourable for the four in which HF replaces a borate's OH, and 6 (47%) off on average for the rest."], "members": [{"member": "SiH₃–H", "ωB97M-V": -412.6, "PBE0-D3(BJ)": -406.2, "r²SCAN-D4": -408.1, "LC-ωPBE-D3(BJ)": -413.0, "CCSD(T)": -425.0, "ωB97M-V in C-PCM": -410.1}, {"member": "SiH₂(SiH₃)–H", "ωB97M-V": -406.1, "PBE0-D3(BJ)": -399.2, "r²SCAN-D4": -401.0, "LC-ωPBE-D3(BJ)": -406.6, "CCSD(T)": -417.8, "ωB97M-V in C-PCM": -403.6}, {"member": "SiH(SiH₃)₂–H", "ωB97M-V": -398.8, "PBE0-D3(BJ)": -393.0, "r²SCAN-D4": -395.1, "LC-ωPBE-D3(BJ)": -399.4, "CCSD(T)": -409.6, "ωB97M-V in C-PCM": -396.2}, {"member": "Si(SiH₃)₃–H", "ωB97M-V": -391.8, "PBE0-D3(BJ)": -385.7, "r²SCAN-D4": -387.7, "LC-ωPBE-D3(BJ)": -392.3, "CCSD(T)": -401.8, "ωB97M-V in C-PCM": -389.2}], "agreement": {"margin": 4.0, "all methods": {"on_each_member's_sign": {"agree": 4, "disagree": 0}, "on_each_pair's_order": {"agree": 6, "disagree": 0}}, "PBE0-D3(BJ) against ωB97M-V": {"on_each_member's_sign": {"agree": 4, "disagree": 0}, "on_each_pair's_order": {"agree": 6, "disagree": 0}, "mean_difference": 6.3, "mean_absolute_difference_as_percent_of_the_mean_size": 1.6, "mean_absolute_difference_in_changes_between_members_as_percent_of_their_mean_size": 5.2}, "r²SCAN-D4 against ωB97M-V": {"on_each_member's_sign": {"agree": 4, "disagree": 0}, "on_each_pair's_order": {"agree": 6, "disagree": 0}, "mean_difference": 4.35, "mean_absolute_difference_as_percent_of_the_mean_size": 1.1, "mean_absolute_difference_in_changes_between_members_as_percent_of_their_mean_size": 6.6}, "LC-ωPBE-D3(BJ) against ωB97M-V": {"on_each_member's_sign": {"agree": 4, "disagree": 0}, "on_each_pair's_order": {"agree": 6, "disagree": 0}, "mean_difference": -0.5, "mean_absolute_difference_as_percent_of_the_mean_size": 0.1, "mean_absolute_difference_in_changes_between_members_as_percent_of_their_mean_size": 0.9}, "CCSD(T) against ωB97M-V": {"on_each_member's_sign": {"agree": 4, "disagree": 0}, "on_each_pair's_order": {"agree": 6, "disagree": 0}, "mean_difference": -11.2, "mean_absolute_difference_as_percent_of_the_mean_size": 2.8, "mean_absolute_difference_in_changes_between_members_as_percent_of_their_mean_size": 11.6}, "ωB97M-V in C-PCM against ωB97M-V": {"on_each_member's_sign": {"agree": 4, "disagree": 0}, "on_each_pair's_order": {"agree": 6, "disagree": 0}, "mean_difference": 2.55, "mean_absolute_difference_as_percent_of_the_mean_size": 0.6, "mean_absolute_difference_in_changes_between_members_as_percent_of_their_mean_size": 0.6}}}]}